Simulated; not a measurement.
{"formula": "Rb2ZnCo3F12", "space_group": "P-1", "property": "orbital make-up of the electronic states", "method": {"name": "r²SCAN+U (U = 2.3 eV on Co), with Löwdin's projections of the states", "program": "our DFT code", "known_error": "In our tests on eleven compounds of Cr to Ni, VASP's U, which acts on other orbitals than our DFT code's, gave the d states 1 to 9 points more of the valence edge, in one made the lowest empty state another band's, and moved the d states' centre up by up to 0.4 eV and the anion's p down by up to 0.6 in the five where those were compared, while another choice of orbitals often changes a share by 10 to 60% of itself."}, "notes": ["Our DFT code projects the states on free atoms' orbitals, made orthogonal by Löwdin's method, and our own script averages over energy, so counts and shares are approximate.", "A shell's centre is the mean energy of the middle 80% of its filled states, over all its element's atoms, and its marks are the means around their 10% and 90% points. Its count includes its share of the bonds, so a formally empty shell has one too.", "What a shell has below the lowest energy that is counted, as in the 2s bands of N, O and F, is left out, so its count can be short.", "In our tests against measurement (in arXiv:1505.05245 and arXiv:2007.11150), r²SCAN put the d states of Zn and Cd 1.6 to 3.2 eV too high.", "Energies are from the valence-band top, and states are counted down to −12 eV, or −17 for Rb 4p and Zn 3d. A shell may have gaps between its marks, so its centre is a mean and needn't be a level. Weight in a distant band can pull a mark far out, and the centre too.", "The U lowers the filled states of the shell that it acts on and raises the empty ones, so these figures depend on its size.", "The shares of the highest filled and the lowest empty state are means over any states that are degenerate with them. Those within 0.3 eV can differ, since a flatter band nearby can outweigh that state.", "The rest of the states lies in shells that aren't named, such as most elements' outer s, or in no orbital, as between the atoms. Most metals' empty p shells aren't projected on, so their neighbours' counts and shares take in part of that weight.", "These states are calculated without spin–orbit coupling, which would split Rb 4p.", "The remaining notes are on the crystal's structure and ground state.", "The crystal's structure is within 0.1 Å of space group C2/m.", "In our tests on five chlorides and bromides, the gap in r²SCAN with a U was up to 1.5 eV too narrow. We have tested no fluoride, whose gap may be several eV too narrow.", "r²SCAN+U can choose the wrong magnetic order, or give one to a crystal that really has none.", "With a U, an order of the d orbitals can distort a crystal far more than it really does."], "caution": "The crystal's structure or ground state is in some doubt; see the notes after the results.", "values": {"filled_shells": {"Rb 4p": {"electrons_per_atom": 6.0, "centre_eV": -9.63, "lower_mark_eV": -9.7, "upper_mark_eV": -9.6}, "Zn 3d": {"electrons_per_atom": 9.9, "centre_eV": -4.13, "lower_mark_eV": -5.8, "upper_mark_eV": -2.1}, "Co 3d": {"electrons_per_atom": 6.8, "centre_eV": -4.77, "lower_mark_eV": -8.2, "upper_mark_eV": -0.8}, "F 2p": {"electrons_per_atom": 5.7, "centre_eV": -4.1, "lower_mark_eV": -6.3, "upper_mark_eV": -2.4}}, "shares_within_0.3_eV_of_the_valence_band_top_percent": {"Co 3d": 87, "F 2p": 12, "Zn 3d": 1, "the rest": 1}, "shares_within_0.3_eV_of_the_conduction_band_bottom_percent": {"Co 3d": 87, "F 2p": 12, "the rest": 1}, "shares_of_the_highest_filled_state_percent": {"Co 3d": 82, "F 2p": 15, "Zn 3d": 2, "the rest": 1}, "shares_of_the_lowest_empty_state_percent": {"Co 3d": 87, "F 2p": 12, "the rest": 1}, "other_spins_edge_below_the_valence_band_top_eV": 0.55, "other_spins_edge_above_the_conduction_band_bottom_eV": 0.01, "top_and_bottom_have_opposite_spins": false}, "structure": {"cell": {"a": 7.214, "b": 7.246, "c": 7.255, "alpha": 90.07, "beta": 119.75, "gamma": 119.45}, "sites": [["Rb", "2i", 0.2508, 0.3652, 0.6322], ["Zn", "1a", 0, 0, 0], ["Co", "1c", 0, 0.5, 0], ["Co", "1d", 0.5, 0, 0], ["Co", "1f", 0.5, 0, 0.5], ["F", "2i", 0.1455, 0.3355, 0.0781], ["F", "2i", 0.2378, 0.669, 0.9201], ["F", "2i", 0.2447, 0.6861, 0.3144], ["F", "2i", 0.2476, 0.0781, 0.9215], ["F", "2i", 0.2673, 0.0839, 0.3307], ["F", "2i", 0.3588, 0.9347, 0.6681]], "relaxed_in": "r²SCAN+U (U = 2.3 eV on Co)", "starting_structure": "a calculated one from the Alexandria database"}, "ground_state": {"method": "r²SCAN+U", "program": "our DFT code", "energy_above_hull_meV_per_atom": 17, "magnetic_order": "ferrimagnetic", "kind_of_order_is_decided_in_this_method": false}, "notes_on_the_results": {"notes": ["The highest energy at which Rb 4p holds most of the states is −9.51 eV, and the next band begins 0.85 eV above that.", "The remaining notes are on the crystal's structure and ground state.", "The crystal's relaxation began in space group R-3m with 18 atoms in the primitive cell, and didn't keep that symmetry.", "The magnetic order is undecided, since most of the net moment is that of Co spins, alone or in chains or layers, on which the other spins' couplings largely cancel, and no order was obtained that differs only in that these alternate.", "The electrons with a U may settle in several states, and this is the lowest that a search found in this cell."]}, "run_times": {"this_property": ["Our DFT code, r²SCAN+U single point with density of states (18 atoms, 150 k-points, 1,100-point k-mesh for the density of states, spin-polarised): 4.6 min on 16 vCPUs (Intel Xeon)."]}}